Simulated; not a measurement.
{"formula": "TiAu3Zn5", "space_group": "P6_3/mcm", "property": "orbital make-up of the electronic states", "method": {"name": "r²SCAN, with Löwdin's projections of the states", "program": "our DFT code", "known_error": "In our tests on 61 crystals, our DFT code and VASP agreed within 0.05 eV on a centre and 1 point on a share nine times in ten, but another choice of orbitals often changes a share by 10 to 60% of itself, and typically moves a centre by 0.1 eV, or by 0.3 for an early metal's d and 0.7 for a metal's p."}, "notes": ["Our DFT code projects the states on free atoms' orbitals, made orthogonal by Löwdin's method, and our own script averages over energy, so counts and shares are approximate.", "A shell's centre is the mean energy of the middle 80% of its filled states, over all its element's atoms, and its marks are the means around their 10% and 90% points. Its count includes its share of the bonds, so a formally empty shell has one too.", "In our tests against measurement (in arXiv:1505.05245 and arXiv:2007.11150), r²SCAN put the d states of Zn and Cd 1.6 to 3.2 eV too high.", "Energies are from the Fermi level, and states are counted down to −12 eV, or −17 for Ti 3d and Zn 3d. A shell may have gaps between its marks, so its centre is a mean and needn't be a level. Weight in a distant band can pull a mark far out, and the centre too.", "Densities of states are of both spins, and are converged to about 5%, except beside narrow peaks and in dips. Those at the Fermi level are averaged over about 0.1 eV, so beside a steep edge they take in its tail.", "These states are calculated without spin–orbit coupling, which would split Au 5d."], "caution": "Some of these results are doubtful; see the notes after them.", "structure": {"cell": {"a": 7.714, "c": 5.435}, "sites": [["Ti", "2b", 0, 0, 0], ["Au", "6g", 0.3409, 0, 0.25], ["Zn", "4d", "1/3", "2/3", 0], ["Zn", "6g", 0.6731, 0, 0.25]], "relaxed_in": "r²SCAN", "starting_structure": "a calculated one from the Alexandria database"}, "values": {"filled_shells": {"Ti 3d": {"electrons_per_atom": 3.1, "centre_eV": -1.62, "lower_mark_eV": -5.6, "upper_mark_eV": -0.3}, "Au 5d": {"electrons_per_atom": 9.7, "centre_eV": -5.3, "lower_mark_eV": -7.2, "upper_mark_eV": -4.1}, "Zn 3d": {"electrons_per_atom": 10.0, "centre_eV": -7.81, "lower_mark_eV": -8.3, "upper_mark_eV": -6.9}}, "states_at_the_fermi_level_per_eV_per_atom": 0.28, "mean_states_per_eV_per_atom_in_ranges_from_the_fermi_level": {"−1.5 to 0 eV": 0.39, "−0.3 to 0 eV": 0.29, "0 to 0.3 eV": 0.31, "0 to 1.5 eV": 0.41}, "shares_at_the_fermi_level_percent": {"Ti 3d": 50, "Au 5d": 7, "Zn 3d": 1, "the rest": 42}, "states_at_the_fermi_level_per_eV_per_atom_of_its_element": {"Ti 3d": 1.23, "Au 5d": 0.057, "Zn 3d": 0.005}}, "ground_state": {"method": "r²SCAN", "program": "our DFT code", "energy_above_hull_meV_per_atom": 20, "magnetic_order": "antiferromagnetic"}, "notes_on_the_results": {"notes": ["Within 1.5 eV of the Fermi level the density of states, per eV and atom and averaged over about 0.1 eV, is highest (0.52) at −1.05 eV. Within 1.5 eV of the Fermi level it is lowest (0.26) at +0.05 eV.", "The rest of the states lies in shells that aren't named, such as most elements' outer s, or in no orbital, as between the atoms. At the Fermi level it is so large that the named shells are a poor description. Most metals' empty p shells aren't projected on, so their neighbours' counts and shares take in part of that weight.", "The remaining notes are on the crystal's structure and ground state.", "Only some starts reach its moments, and DFT often gives such a metal moments that the real one lacks, so this one's may not be real.", "In its magnetic order, a distortion shifts atoms by up to 0.03 Å, which is averaged out in the structure that is given."]}, "run_times": {"this_property": ["Our DFT code, r²SCAN single point with density of states (36 atoms, 144 k-points, 600-point k-mesh for the density of states, spin-polarised): 7.0 min on 16 vCPUs (Intel Xeon)."]}}